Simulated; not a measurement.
{"formula": "KEu2I5", "space_group": "P2_1/c", "property": "band gap and magnetic moments under pressure", "method": {"name": "r²SCAN+rVV10, from cells of slightly less and more volume with the shape and atoms relaxed, at 0 K", "program": "dft", "known_error": "In our tests of r²SCAN on nine mostly stiff crystals without moments, the gap's dE/d ln V was on average 1.0 eV from the measured one and its dE/dP 7 meV per GPa, though a soft crystal's error per GPa can be many times that, and those tests say nothing of a magnet's slopes."}, "notes": ["The slopes leave out spin–orbit coupling, which can change them.", "The remaining notes are on the crystal's structure and ground state.", "r²SCAN can make the volume of a compound of divalent Eu 5% too small.", "r²SCAN puts europium's filled 4f states too high, so the real gap may be much wider than r²SCAN's.", "With spin–orbit coupling a gap in r²SCAN+rVV10 is usually too narrow, so it needn't be nearer the real one than the gap without.", "r²SCAN+rVV10 can choose the wrong magnetic order, or give one to a crystal that really has none."], "caution": "The crystal's structure or ground state is in some doubt; see the notes after the results.", "structure": {"cell": {"a": 9.832, "b": 8.87, "c": 14.114, "beta": 89.97}, "sites": [["K", "4e", 0.0055, 0.0461, 0.1709], ["Eu", "4e", 0.2494, 0.5768, 0.0057], ["Eu", "4e", 0.4972, 0.5267, 0.32], ["I", "4e", 0.0407, 0.1744, 0.4119], ["I", "4e", 0.2652, 0.6901, 0.7817], ["I", "4e", 0.2762, 0.1662, 0.6824], ["I", "4e", 0.2783, 0.5401, 0.5019], ["I", "4e", 0.4578, 0.1634, 0.402]], "relaxed_in": "r²SCAN+rVV10", "starting_structure": "a calculated one from the Materials Project"}, "values": {"gap_slope_with_pressure_meV_per_GPa": -118, "gap_slope_with_log_volume_eV": 2.49, "least_direct_gap_slope_with_log_volume_eV": 2.49, "log_moment_slope_with_log_volume": 0.0, "hydrostatic_bulk_modulus_GPa": 21.1}, "ground_state": {"method": "r²SCAN+rVV10", "program": "dft", "energy_above_hull_meV_per_atom": 0, "band_gap_eV": 1.38, "band_gap_with_spin_orbit_eV": 1.08, "magnetic_order": "ferromagnetic", "kind_of_order_is_decided_in_this_method": false}, "notes_on_the_results": {"notes": ["With 2% less and more volume (steps of 0.02 in ln V), and the shape and atoms relaxed, in the same magnetic order, the pressure changes by +0.44 and −0.40 GPa, which is a bulk modulus of 21.1 GPa. Each 1% of volume changes a by 0.27%, b by 0.33% and c by 0.41%, and the angles too.", "The r²SCAN+rVV10 gap changes by −49 meV when squeezed and by +50 meV when stretched, so dE/d ln V is 2.49 eV and dE/dP is −118.1 meV per GPa.", "The gap stays direct, so the least direct gap has nearly the same slope.", "The integral of the spin density's size, which is 1.79 μB per atom, changes by 0.00% when squeezed and by −0.01% when stretched, so d ln m/d ln V is 0.00. The net moment doesn't change.", "The remaining notes are on the crystal's structure and ground state.", "The magnetic order is undecided, since the lowest states are too close to rank with confidence.", "The gap depends on the order: in r²SCAN+rVV10 and on the same k-points, another state, with opposed spins and no net moment, has a gap that is 0.06 eV wider.", "The ground state's band edges weren't searched for again with spin–orbit coupling, so its gap with that may be too wide."]}, "run_times": {"this_property": ["r²SCAN+rVV10 relaxation in a fixed cell, 7 runs (32 atoms, 36 k-points, spin-polarised): from 2.0 min (1 step) to 6.5 min (4 steps) on 16 vCPUs (Intel Xeon), summing to 29 min.", "r²SCAN+rVV10 single point with band energies, 3 runs (32 atoms, 36 k-points, bands at 32 k-points, spin-polarised): 2.0 to 2.5 min each on 16 vCPUs (Intel Xeon), summing to 6.9 min.", "Together these used 9.5 vCPU-hours."]}}